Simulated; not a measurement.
{"fragment": "O", "formula": "O", "covered_by": "dmbd*, 2 in the cell, or 1.3 a nm²", "abbreviations": {"dmbd": "2,3-dimethylbutadiene, C6H10"}, "face": "Ru(0001)", "about": "Part of a network of reactions for the thermal atomic layer deposition of Ru on itself. The slab was cut from the crystal at rev-vdW-DF2's lattice (a = 2.711, c = 4.276 Å), and is 6.4 Å thick, with its lowest 50% of atoms held. In rev-vdW-DF2's tests of this slab with Cl, CO and an adatom, a finer k-mesh than the energies' moved an energy of adsorption by up to 0.01 eV (0.5%), a wider cell (where the site was the same) by 0.01 eV (0.6%), and more held layers by 0.07 eV (3.3%), where the percentages are of those energies' mean size.", "method": "Plane-wave PAW DFT in our DFT code. rev-vdW-DF2 made the structures and vibrations, from starts that learned potentials proposed, and r²SCAN+rVV10, optB88-vdW and RPBE are single points on those structures. optB88-vdW is close kin to rev-vdW-DF2, so their agreement shows little. RPBE has no dispersion, so it binds large fragments too weakly, to the slab and to each other. A star marks what is adsorbed. Energies are electronic, with no zero-point energy unless they say so. PET-MAD ran with D3 dispersion. The slab is Ru100, with its lowest 50 atoms held, in a cell of 1.59 nm² by 25 Å, with a dipole correction. Its k-mesh is 2×2 shifted for structures and 3×3 shifted for energies, which are extrapolated from a Gaussian smearing of 0.2 eV. Each energy had a search for lower electronic states. rev-vdW-DF2's also tested for a magnet, and the other methods have spin only where it found one. In a bond or a structure the slab's atoms are marked (s) and the layer's (l), and z is from the slab's highest atom under the layer alone. Atoms count as bonded within 1.22 times the sum of their covalent radii plus 0.1 Å, and hollows of different stacking aren't told apart. Wavenumbers are with the slab held still, so by the reduced mass the stretch of a bond to one of its atoms is too low, by up to about half where that atom is much the lighter. The layer is held still too, so the stretch of a heavy atom's bond to one of its light atoms can be several times too low. The layer's copies are spectators, and whatever the equation names is added to them. Every structure has that same count, which stay whole on the slab but are arranged anew, and its energy is taken against the layer alone, as its own search arranged it, which needn't be the lowest way. What is added can squeeze the spectators into the rest of a small cell, which can cost more than on a wide face at this coverage. Only a metal atom that is added, bare or in a complex, may bond to spectators, and not if one of its ligands is their like. Any other bond to one counts as another species, and so as another step. Whether such a layer would form, or last at a process's temperature, isn't tested here.", "the_layer_alone_in_rev-vdW-DF2": {"copies_by_their_bonds": {"C to 1 Ru (×2); C to 2 Ru; C to 3 Ru; H to 1 Ru (×2)": 1, "C to 1 Ru (×3); C to 3 Ru": 1}}, "known_errors": ["Against 9 binding energies of H, O and small molecules on Ru, Rh and Ir, derived from measurements, the mean absolute error was 0.33 eV (29% of the mean size) in rev-vdW-DF2, 0.49 (43%) in r²SCAN+rVV10, 0.33 (29%) in optB88-vdW and 0.29 (25%) in RPBE. In rev-vdW-DF2, all of them were too strong. RPBE's error is mostly that of NH₃ and two alkanes, which it binds too weakly or not at all. In rev-vdW-DF2, 7 differences between them of over 0.2 eV (0.61 on average) were 25% off, and 100% had the right sign. So rev-vdW-DF2 missed our pass mark (0.2 eV and 25%, with differences under 50% off and 85% right in sign). Trends between faces are barely tested. No measured case had a halogen, a precursor or a large ligand, or was on Mo or a compound.", "That check is of clean faces. Among spectators only two values were checked, water's binding among O on Ru and CO's barrier to burning among O on Rh (with 0.44 of a layer, against the measured 0.5), and the mean absolute error was 0.18 eV (20% of the mean size) in rev-vdW-DF2, 0.33 (37%) in r²SCAN+rVV10, 0.18 (21%) in optB88-vdW and 0.27 (30%) in RPBE. These are too few for a pass.", "A lower arrangement may exist. A fragment that is no step's reactant has seldom had such a start.", "Of 161 random states and tops on covered faces, a search twice as long from another seed found one lower by over 0.1 eV for 29 (18%), by 1.12 eV at most, and only a higher one for 25. It found one for 1 of the 2 that had none.", "In 14 random cases with no spin in the narrower cells, VASP's r²SCAN+rVV10 gave the saddles' heights over their two ends within 0.008 eV of this program's on average (1.0% of their mean size), and 0.04 eV at worst."], "search": "The learned potential PET-MAD relaxed 56 starts, and then 32 changes to the lowest. Another learned potential relaxed the lowest again. DFT relaxed 4 of the proposed structures.", "reaction": "H2O(g) → O* + H2(g)", "its_energy_eV": {"covered": {"rev-vdW-DF2": -0.69, "r²SCAN+rVV10": -0.77, "optB88-vdW": -0.76, "RPBE": -0.25, "range": "0.52 eV, 84% of their mean size (0.08 eV without RPBE)", "signs": "agree"}, "clean": {"rev-vdW-DF2": -0.63, "r²SCAN+rVV10": -0.72, "optB88-vdW": -0.68, "RPBE": -0.18}}, "rise_from_the_clean_face_eV": {"rev-vdW-DF2": -0.06, "r²SCAN+rVV10": -0.05, "optB88-vdW": -0.07, "RPBE": -0.07, "range": "0.02 eV, of values near zero (0.02 eV without RPBE)", "signs": "agree"}, "in_rev-vdW-DF2": {"bonded": "O to 3 Ru", "bonded_on_the_clean_face": "O to 3 Ru", "bonds_to_the_slab_Å": {"O1–Ru(s)": [2.0, 2.0, 2.0]}, "bader_charge_e": -0.88, "work_function_eV": {"the_layer_alone": 4.05, "with_it": 4.08}, "wavenumbers_cm-1": "383 389 470", "to_the_nearest_spectators_Å": ["O1–H(l) 4.30", "O1–H(l) 5.09"], "structure_Å": "O1 0.00 0.00 1.08; Ru(s) -1.43 -0.82 -0.05; Ru(s) 0.00 1.64 -0.05; Ru(s) 1.43 -0.83 -0.05; H(l) -3.19 2.32 2.81; H(l) 4.80 -1.27 2.20"}, "notes": ["Some of the clean face's values are from a cell of another width."], "run_times": ["a search for a fragment's layers with the learned potential PET-MAD (212 atoms): 4,407 s on 16 vCPUs (AMD EPYC).", "anneals by molecular dynamics, and relaxations with a learned potential, and not DFT (132 atoms): 113 s on one shared H100.", "relaxations with a learned potential, and not DFT, 2 runs (132 to 133 atoms): 1 to 2 s each on one shared H100.", "rev-vdW-DF2 relaxation of a slab in our DFT code, 8 runs (132 to 133 atoms): 158 to 1,438 s each on 16 vCPUs (AMD EPYC, Intel Xeon).", "a run of our DFT code that needed more memory (132 atoms): 815 s on 16 vCPUs (AMD EPYC).", "rev-vdW-DF2 single point on a slab in our DFT code, with a search for lower electronic states (132 atoms): 463 s on 32 vCPUs (AMD EPYC).", "a search for a fragment's poses with the learned potential PET-MAD (101 atoms): 40 s on 16 vCPUs (AMD EPYC).", "a search for a fragment's poses among spectators with the learned potential PET-MAD (133 atoms): 244 s on 16 vCPUs (Intel Xeon).", "r²SCAN+rVV10 single point on a slab in our DFT code, with a search for lower electronic states, 2 runs (132 to 133 atoms): 349 to 789 s each on 16 vCPUs (AMD EPYC, Intel Xeon).", "optB88-vdW single point on a slab in our DFT code, with a search for lower electronic states, 2 runs (132 to 133 atoms): 102 to 142 s each on 16 vCPUs (AMD EPYC).", "RPBE single point on a slab in our DFT code, with a search for lower electronic states, 2 runs (132 to 133 atoms): 103 to 105 s each on 16 vCPUs (AMD EPYC).", "rev-vdW-DF2 single point on a slab in our DFT code, with a search for lower electronic states, 2 runs (132 to 133 atoms): 83 to 1,437 s each on 16 vCPUs (AMD EPYC, Intel Xeon).", "rev-vdW-DF2 force constants of an adsorbate by finite differences in our DFT code (133 atoms): 172 s on 16 vCPUs (AMD EPYC)."]}